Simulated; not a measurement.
{"formula": "Bi2P4O13", "space_group": "C2/c", "property": "point defect", "of": {"defect": "O vacancy", "site": ["O", "8f", 0.112, 0.4926, 0.3935]}, "method": {"name": "r²SCAN supercell at one k-point, searched from several starting structures in PBEsol, corrected for its size, and set against HSE06's band edges", "program": "VASP 6.6.1, with our DFT code for the band edges and the permittivity, and pydefect 0.10.1 for the correction", "known_error": "Seven anion vacancies' levels were 0.6 eV from measured ones on average; formation energies were 0.5 eV off for Schottky and Frenkel pairs, nearly all in halides, and a like calculation of neutral oxygen vacancies was 0.8 eV off."}, "notes": ["The remaining notes are on the crystal's structure and ground state.", "With spin–orbit coupling a gap in r²SCAN is usually too narrow, so it needn't be nearer the real one than the gap without."], "caution": "Some of these results are doubtful; see the notes after them.", "structure": {"cell": {"a": 12.035, "b": 6.906, "c": 13.291, "beta": 106.4}, "sites": [["Bi", "8f", 0.1963, -0.0003, 0.0597], ["P", "8f", 0.0105, 0.3569, 0.3632], ["P", "8f", 0.2303, 0.4942, 0.1592], ["O", "4e", 0, 0.267, 0.25], ["O", "8f", 0.0018, 0.1941, 0.4343], ["O", "8f", 0.0966, 0.4994, 0.1569], ["O", "8f", 0.112, 0.4926, 0.3935], ["O", "8f", 0.1999, 0.0061, 0.7272], ["O", "8f", 0.2476, 0.1802, 0.9025], ["O", "8f", 0.249, 0.3276, 0.5988]], "relaxed_in": "r²SCAN", "starting_structure": "a measured one from the Crystallography Open Database"}, "values": {"host_band_gap_eV": 6.33, "stable_charges": [2, 0, -1, -2], "transition_levels": [{"charges": "+2/0", "above_valence_band_eV": 3.0, "below_conduction_band_eV": 3.33}, {"charges": "0/-1", "above_valence_band_eV": 4.94, "below_conduction_band_eV": 1.39}, {"charges": "-1/-2", "above_valence_band_eV": 6.07, "below_conduction_band_eV": 0.26}], "formation_energy_with_fermi_level_at_valence_band_top_eV": {"+2": -4.92, "+1": -1.02, "0": 1.08, "-1": 6.02, "-2": 12.09}, "formation_energy_with_fermi_level_in_mid_gap_eV": 1.08, "growth_for_these_energies": {"favours_the_defect": "most", "chemical_potentials_from_elements_at_0_K_eV": {"O": -3.15}, "in_equilibrium_with": ["elemental Bi", "elemental P"]}, "opposite_growth": {"chemical_potentials_from_elements_at_0_K_eV": {"O": -1.1}, "in_equilibrium_with": ["O₂ gas at 1000 K and 1 bar"], "adds_to_formation_energy_eV": 2.05}, "unpaired_electrons": {"+2": 0, "0": 0, "-1": 1, "-2": 0}, "capture_of_a_carrier": {"charge_before": -1, "captures": "hole", "zero_phonon_line_eV": 4.94, "relaxation_energy_eV": 1.15, "mean_phonon_energy_meV": 69, "huang_rhys_factor": null, "classical_barrier_to_nonradiative_capture_eV": 3.1, "emission_peak_if_radiative_eV": 3.79, "emission_width_at_300_K_eV": 0.71}}, "ground_state": {"method": "r²SCAN", "program": "our DFT code", "energy_above_hull_meV_per_atom": 0, "magnetic_order": "none"}, "notes_on_the_results": {"notes": ["Charges from +2 to −2 were calculated, in a supercell of 114 atoms whose images lie 12.0 Å apart. There, at one mean-value k-point, away from Γ, VASP relaxed twelve defect structures with PBEsol, and then, with r²SCAN, the best at each charge that the defect held. A relaxation stops, often at its first step in the second functional, once it is predicted to gain under 4 meV more in the first or 8 meV in the second, and that gain is counted. One that runs out of steps may have up to 50 meV left. The size correction (after Kumagai and Oba) uses a static permittivity of 10.0 to 17.5 by axis. Of three sites it is on the one that is lowest at a charge of +2, by 2.83 and 3.03 eV in PBEsol. Its other charges were started only there, and on another site its levels may differ. Of the seven sites that O has, only three were calculated.", "Aligned by the mean electrostatic potential, HSE06's valence-band top lies 0.78 eV below r²SCAN's, and its conduction-band bottom 0.23 eV above r²SCAN's, whose gap is 5.32 eV with the supercell's settings. These values leave out spin–orbit coupling, which narrows the ground state's gap by 1.00 eV. Unless it is said below, a deep level stays put while those edges move, so its depth changes by that edge's shift.", "The level (+2/0) takes more than one electron at once (negative U), and there the charge +1 lies 0.90 eV higher.", "At a charge of +2, one P atom nearby moves 1.5 Å away from the site, and then has 4 O at 1.47 to 1.62 Å. At a charge of 0, its nearest P (at first 1.50 Å away) moves about 0.2 Å inwards. At a charge of −1, with one unpaired electron and 77% of the atoms' spin on one Bi, its nearest P (at first 1.50 Å away) moves by under 0.05 Å on average. At a charge of −2, its nearest P (at first 1.50 Å away) moves about 0.15 Å outwards.", "At a charge of −1 the defect can capture a hole from the valence-band top, which frees 4.94 eV. The atoms then move, by 5.5 amu^½ Å in mass-weighted distance, and give 1.15 eV to phonons, so the emission peaks at 3.79 eV. Of that relaxation, 0.42 eV is the correction for the cell's size, mostly for the ions' polarisation beyond it. The motion and its forces are only those within the cell. By the forces that set off that motion, the phonons' mean energy is 69 meV, and so the Huang–Rhys factor is 17. That makes the band 0.66 eV wide at half its height in the cold, and 0.71 eV at 300 K. The two states' parabolas cross 3.1 eV up, which is the classical barrier to capture without light. Any error in HSE06's gap passes into these energies. Stiff modes rule the phonons' mean energy, and far softer ones the atoms' motion, so that Huang–Rhys factor can't be trusted. The hole is taken from its band's edge, though by this method it first traps itself in this crystal, by 0.93 eV, which would lower the zero-phonon line by as much. In our tests in GaN, this method's emission peaks were 0.15 to 0.9 eV too low.", "That near the conduction-band bottom, and at so high a charge, (−1/−2) may not lie in the gap at all, given the error of the correction for the cell's size.", "O₂ is taken as no richer than at 1000 K and 1 bar, and all else is at 0 K. With the Fermi level less than 2.46 eV above the valence-band top, or less than 0.31 eV below the conduction-band bottom, its energy is below zero, so it would form until it had pushed the Fermi level back.", "By this method, the last electron at a charge of −1 and −2 is bound hardly more deeply, if at all, than one that traps itself in the perfect crystal, which gains 1.31 eV with its self-interaction avoided. So it may belong or pass to the host, and those charges may not be stable. Only the nearest neighbours are listed, so longer bonds may be left out. In such a compound of Bi, HSE06's gap may be too wide as well as too narrow, and the levels' depths err with it. The edges' error also passes into the formation energies of charged states, and of those with a shallow or localised carrier.", "The remaining notes are on the crystal's structure and ground state.", "Without spin–orbit coupling, a wide gap in r²SCAN of an oxide of Bi is typically within about 10% of the measured edge of absorption."]}, "run_times": {"this_property": ["Our DFT code, r²SCAN single point (38 atoms, 24 k-points): 23 s on 4 vCPUs (AMD EPYC).", "Our DFT code, r²SCAN single point (38 atoms, 72 k-points): 15 s on 16 vCPUs (AMD EPYC).", "Our DFT code, HSE06 single point with band energies (38 atoms, 15 k-points, bands at 5 k-points): 4.8 min on 16 vCPUs (AMD EPYC).", "Our DFT code, r²SCAN single point with band energies (38 atoms, 50 k-points, bands at 4 k-points): 34 s on 4 vCPUs (Intel Xeon 6975P-C).", "Our DFT code, r²SCAN DFPT Γ-point phonons, permittivity and Born charges with their ground state (38 atoms, 24 k-points, further k-points of its own for the field's response): 2.4 min on 16 vCPUs (AMD EPYC).", "pydefect, finite-size charge corrections, 15 runs: 2 to 4 s each on 4 vCPUs, summing to 41 s.", "Its runs, timed or not, include those on the perfect crystal, and any on an element, but not those behind its hull of competing phases."]}}